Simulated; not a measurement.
{"formula": "Cs2Ac2PuO6", "space_group": "C2/m", "property": "refractive index and optical absorption", "method": {"name": "r²SCAN by independent particles, moved to HSE06's gap, without excitons, local fields, phonons or spin–orbit coupling", "program": "dft", "known_error": "We have no test on magnets, and in our tests on 54 other crystals with direct gaps over 1.2 eV, it missed the refractive index measured below the gap by 3% on average."}, "notes": ["Spin–orbit coupling, which is left out, splits a partly filled f shell, and may change the gap and this spectrum markedly.", "The onsets share the error of HSE06's gap. We have no test on such magnets, and in our tests on four magnetic dioxides of actinides HSE06 missed the measured gap by 0.3 eV on average.", "Coordinates of k are in the reciprocal axes of the conventional cell.", "The remaining notes are on the crystal's structure and ground state.", "A partly filled 5f shell has several states in r²SCAN, and a calculation can end in one that is up to 0.1 eV per atom above the lowest, with another gap and another ranking of the magnetic orders.", "r²SCAN puts the filled 5f levels of plutonium too high and the empty ones too low, so the real gap may be much wider than r²SCAN's, as it was by 1.5 to 2 eV in our tests of three dioxides.", "With spin–orbit coupling a gap in r²SCAN is usually too narrow, so it needn't be nearer the real one than the gap without.", "r²SCAN can choose the wrong magnetic order, or give one to a crystal that really has none."], "caution": "Some of these results are doubtful; see the notes after them.", "structure": {"cell": {"a": 6.557, "b": 11.245, "c": 7.274, "beta": 105.8}, "sites": [["Cs", "4g", 0, 0.1652, 0], ["Ac", "4h", 0, 0.3345, 0.5], ["Pu", "2c", 0, 0, 0.5], ["O", "4i", 0.2413, 0, 0.3378], ["O", "8j", 0.1981, 0.1574, 0.6574]], "relaxed_in": "r²SCAN", "starting_structure": "a calculated one from the Alexandria database"}, "values": {"refractive_index_at_long_wavelengths": 1.8, "electronic_permittivity": 3.25, "refractive_index_at_589_nm": 1.83, "refractive_index_at_589_nm_by_polarisation": {"nearly perpendicular to the ab plane": 1.76, "along b": 1.86, "at 8° from a": 1.87}, "birefringence_at_long_wavelengths": 0.096, "birefringence_at_589_nm": 0.105, "abbe_number": 38, "onset_of_direct_absorption_at_1_per_μm_eV": 4.38, "onset_above_band_gap_eV": 1.17, "onset_of_direct_absorption_at_10_per_μm_eV": 5.66, "direct_absorption_at_589_nm_per_μm": 0, "efficiency_of_an_ideal_solar_cell_0.5_μm_thick_by_direct_absorption_percent": 0.9}, "ground_state": {"method": "r²SCAN", "program": "dft", "energy_above_hull_meV_per_atom": 50, "magnetic_order": "ferromagnetic", "kind_of_order_is_decided_in_this_method": false}, "notes_on_the_results": {"notes": ["Every transition is moved up by 1.86 eV, which makes the least direct gap 3.21 eV, as in HSE06. That is also its band gap.", "The transition across r²SCAN's least direct gap, at the zone-boundary point k = (0, 1, 0), is forbidden or nearly so: its Kane energy 2|p|²/m is under 0.01 eV. No transition at that point up to 3.0 eV higher has a mean Kane energy of 1 eV.", "Direct absorption that is under 1 per μm, but can still matter in a thick piece, begins at the least direct gap of 3.21 eV.", "Some polarisation reaches 1 per μm at 3.42 eV, but from 3.51 to 3.90 eV none does, and only at 4.95 eV do they all. The first polarisation lies along b and the last at 49° from c, 90° apart. In between, the strongest absorption falls back to 0.44 per μm, at 3.54 eV.", "Up to 10 eV, the mean ε₂, smoothed by 0.1 eV, has a peak of 2.8 at 7.0 eV.", "The shift exceeds the gap that it corrects, so the strength of the absorption near the edge is uncertain. Where that absorption is strong, the index is uncertain too, even at long wavelengths. In a magnet one shift for all transitions is crude, and those within an ion's own shell, which colour many such crystals, are missing. With Pu, spin–orbit coupling could lower the edge by anything from almost nothing to about 1.2 eV, and no value from this spectrum is corrected for that. If p, d or f levels of Pu form a band edge, spin–orbit coupling mixes them, which can brighten a weak or forbidden transition, though not one that parity forbids, and can shrink the spread between polarisations. r²SCAN misplaces the f levels of Pu, so the transitions from or to them are unreliable.", "A weaker band lies below the main absorption, and the onset at 1 per μm may be either's.", "The remaining notes are on the crystal's structure and ground state.", "The ground state's moments on plutonium are the spins alone, without the orbital moments that spin–orbit coupling brings. The real moments on plutonium, and their order, may be quite different, or they may vanish.", "The magnetic order is undecided, since the lowest states are too close to rank with confidence."]}, "run_times": {"this_property": ["HSE06 single point with band energies, 2 runs (11 atoms, 30 k-points, bands at 7 k-points, spin-polarised): 9.8 to 36 min each on 16 vCPUs (Intel Xeon).", "PBEsol+U single point, 2 runs (11 atoms, 12 k-points, spin-polarised): 19 to 26 s each on 4 vCPUs (Intel Xeon).", "PBEsol+U search for the lowest filling of the orbitals (11 atoms, 12 k-points, spin-polarised, light settings): 61 s on 4 vCPUs (Intel Xeon).", "r²SCAN single point with independent-particle optics, 2 runs (11 atoms, 192 k-points, spin-polarised): 71 s (1 k-point for the optics, 53 empty bands) and 12 min (85 empty bands, k·p interpolation between the k-points) on 16 vCPUs (Intel Xeon).", "Together these used 16 vCPU-hours."]}}